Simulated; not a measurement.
{"formula": "Ca2Au12Zn5", "space_group": "R-3m", "property": "orbital make-up of the electronic states", "method": {"name": "r²SCAN, with Löwdin's projections of the states", "program": "our DFT code", "known_error": "In our tests on 61 crystals, our DFT code and VASP agreed within 0.05 eV on a centre and 1 point on a share nine times in ten, but another choice of orbitals often changes a share by 10 to 60% of itself, and typically moves a centre by 0.1 eV, or by 0.3 for an early metal's d and 0.7 for a metal's p."}, "notes": ["Our DFT code projects the states on free atoms' orbitals, made orthogonal by Löwdin's method, and our own script averages over energy, so counts and shares are approximate.", "A shell's centre is the mean energy of the middle 80% of its filled states, over all its element's atoms, and its marks are the means around their 10% and 90% points. Its count includes its share of the bonds, so a formally empty shell has one too.", "In our tests against measurement (in arXiv:1505.05245 and arXiv:2007.11150), r²SCAN put the d states of Zn and Cd 1.6 to 3.2 eV too high.", "Energies are from the Fermi level, and states are counted down to −12 eV, or −17 for Zn 3d. A shell may have gaps between its marks, so its centre is a mean and needn't be a level. Weight in a distant band can pull a mark far out, and the centre too.", "Densities of states are of both spins, and are converged to about 5%, except beside narrow peaks and in dips. Those at the Fermi level are averaged over about 0.1 eV, so beside a steep edge they take in its tail.", "The empty d shell of Ca is projected on for the shares, and not for the counts.", "The d shell of Ca is wide enough to take in part of the neighbours' states, so its weight at the Fermi level can be too high.", "These states are calculated without spin–orbit coupling, which would split Au 5d."], "caution": "Some of these results are doubtful; see the notes after them.", "structure": {"cell": {"a": 9.329, "c": 13.951}, "sites": [["Ca", "6c", 0, 0, 0.3488], ["Au", "18f", 0.3061, 0, 0], ["Au", "18h", 0.1556, 0.8444, 0.1805], ["Zn", "6c", 0, 0, 0.0963], ["Zn", "9d", 0.5, 0, 0.5]], "relaxed_in": "r²SCAN", "starting_structure": "a calculated one from the Alexandria database"}, "values": {"filled_shells": {"Au 5d": {"electrons_per_atom": 9.8, "centre_eV": -4.73, "lower_mark_eV": -6.5, "upper_mark_eV": -3.0}, "Zn 3d": {"electrons_per_atom": 10.0, "centre_eV": -7.76, "lower_mark_eV": -8.1, "upper_mark_eV": -6.7}}, "states_at_the_fermi_level_per_eV_per_atom": 0.32, "mean_states_per_eV_per_atom_in_ranges_from_the_fermi_level": {"−1.5 to 0 eV": 0.29, "−0.3 to 0 eV": 0.33, "0 to 0.3 eV": 0.32, "0 to 1.5 eV": 0.34}, "shares_at_the_fermi_level_percent": {"Au 5d": 15, "Ca 3d": 12, "Zn 3d": 1, "the rest": 72}, "states_at_the_fermi_level_per_eV_per_atom_of_its_element": {"Ca 3d": 0.38, "Au 5d": 0.077, "Zn 3d": 0.007}}, "ground_state": {"method": "r²SCAN", "program": "our DFT code", "energy_above_hull_meV_per_atom": 57, "magnetic_order": "none"}, "notes_on_the_results": {"notes": ["Within 1.5 eV of the Fermi level the density of states, per eV and atom and averaged over about 0.1 eV, is highest (0.39) at +1.35 eV. Within 1.5 eV of the Fermi level it is lowest (0.25) at −0.95 eV.", "The rest of the states lies in shells that aren't named, such as most elements' outer s, or in no orbital, as between the atoms. At the Fermi level it is so large that the named shells are a poor description. Most metals' empty p shells aren't projected on, so their neighbours' counts and shares take in part of that weight."]}, "run_times": {"this_property": ["Our DFT code, r²SCAN single point with density of states, 2 runs (19 atoms, 5×5×5 k-mesh, 10×10×10 k-mesh for the density of states): 69 to 81 s each on 16 vCPUs (Intel Xeon).", "Of these, the runs added for the analysis of the shells (methods run: r²SCAN) used 18 vCPU-minutes.", "Of these, the runs added for the analysis of the Fermi level (methods run: r²SCAN) used 22 vCPU-minutes.", "A calculation may also rest on runs that weren't added for it."]}}